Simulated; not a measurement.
{"formula": "Zr(SO4)2", "space_group": "Pnma", "property": "refractive index and optical absorption", "method": {"name": "r²SCAN by independent particles, moved to HSE06's gap, without excitons, local fields, phonons or spin–orbit coupling", "program": "dft", "known_error": "In our tests on 54 crystals with direct gaps over 1.2 eV, it missed the refractive index measured below the gap by 3% on average, while Abbe numbers were about a quarter too high, and absorption near the edge was often only half the measured."}, "notes": ["Coordinates of k are in the reciprocal axes of the conventional cell.", "The remaining notes are on the crystal's structure and ground state.", "The gap in r²SCAN is typically 20 to 30% too narrow, by our tests."], "values": {"refractive_index_at_long_wavelengths": 1.78, "electronic_permittivity": 3.16, "refractive_index_at_589_nm": 1.8, "refractive_index_at_589_nm_by_polarisation": {"along a": 1.82, "along b": 1.81, "along c": 1.79}, "birefringence_at_long_wavelengths": 0.024, "birefringence_at_589_nm": 0.026, "abbe_number": 45, "onset_of_direct_absorption_at_1_per_μm_eV": 5.55, "onset_above_band_gap_eV": 0.06, "onset_of_direct_absorption_at_10_per_μm_eV": 5.84, "direct_absorption_at_589_nm_per_μm": 0, "efficiency_of_an_ideal_solar_cell_0.5_μm_thick_by_direct_absorption_percent": 0.0}, "structure": {"cell": {"a": 8.628, "b": 5.472, "c": 10.974}, "sites": [["Zr", "4c", 0.2448, 0.25, 0.1038], ["S", "4c", 0.1469, 0.25, 0.4075], ["S", "4c", 0.4989, 0.25, 0.6553], ["O", "4c", 0.0693, 0.25, 0.9675], ["O", "4c", 0.1081, 0.25, 0.747], ["O", "4c", 0.2613, 0.25, 0.3081], ["O", "4c", 0.4879, 0.25, 0.1428], ["O", "8d", 0.1052, 0.5334, 0.1622], ["O", "8d", 0.1672, 0.0297, 0.4825]], "relaxed_in": "r²SCAN", "starting_structure": "a calculated one from the Materials Project"}, "ground_state": {"method": "r²SCAN", "program": "dft", "energy_above_hull_meV_per_atom": 0, "magnetic_order": "none"}, "notes_on_the_results": {"notes": ["Every transition is moved up by 1.21 eV, which makes the least direct gap 5.51 eV, as in HSE06. The band gap in HSE06 is 5.49 eV, and without phonons nothing is absorbed between the two.", "The transition across r²SCAN's least direct gap, at a point near k = (0, 0, 0.11), is forbidden or nearly so: its Kane energy 2|p|²/m is under 0.01 eV. The first transition at that point whose mean Kane energy is 1 eV or more lies 0.74 eV higher.", "Some polarisation reaches 1 per μm at 5.53 eV, and at 5.68 eV all of them do, a spread of 0.15 eV. By axis, it is first reached at 5.59 eV along a, 5.53 eV along b and 5.68 eV along c.", "Up to 13 eV, the mean ε₂, smoothed, has peaks of 3.0 at 6.5 eV, 2.2 at 7.8 eV, 2.2 at 9.6 eV and 3.0 at 11.5 eV.", "The onsets share the error of HSE06's gap. In our tests on crystals other than halides to which it gave 4 to 6 eV, HSE06 missed 14 measured band gaps by 0.4 eV on average, nearly always too narrow, and 28 edges of absorption by as much, either way."]}, "run_times": {"this_property": ["HSE06 single point with band energies (44 atoms, 18 k-points, bands at 2 k-points): 52 s on 16 vCPUs (AMD EPYC).", "r²SCAN single point with independent-particle optics, 2 runs (44 atoms, 36 k-points): 18 s (1 k-point for the optics, 91 empty bands) and 3.7 min (138 empty bands) on 16 vCPUs (AMD EPYC).", "Together these used 78 vCPU-minutes."]}}